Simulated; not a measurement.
{"formula": "Mg2Al2Se4S", "space_group": "P-3m1", "property": "electric field gradients and quadrupole couplings", "method": {"name": "r²SCAN+rVV10", "program": "dft", "known_error": "In our tests on 74 crystals, 83 quadrupole couplings of various elements lay typically 10% from the measured ones, and within 25% four times in five, though small ones can be far off."}, "notes": ["The gradients are for atoms at rest. Vzz is the tensor's principal value of largest size. A coupling is the size of eQVzz/h, for the isotope's tabulated quadrupole moment Q (Stone, IAEA, INDC(NDS)-0833, 2021). A site's number counts its element's sites in the structure's order.", "The remaining notes are on the crystal's structure and ground state.", "The gap in r²SCAN+rVV10 is typically 20 to 30% too narrow, by our tests."], "values": {"sites": {"Mg": {"Vzz_1e21_V_per_m2": 0.038, "asymmetry": 0.0, "isotope": "25Mg", "quadrupole_coupling_size_MHz": 0.182, "highest_NQR_line_MHz": 0.055}, "Al": {"Vzz_1e21_V_per_m2": -2.32, "asymmetry": 0.0, "Vzz_axis": "along c (towards a neighbouring Se)", "isotope": "27Al", "quadrupole_coupling_size_MHz": 8.22, "highest_NQR_line_MHz": 2.47}, "Se1": {"Vzz_1e21_V_per_m2": -13.3, "asymmetry": 0.0}, "Se2": {"Vzz_1e21_V_per_m2": 20.3, "asymmetry": 0.0}, "S": {"Vzz_1e21_V_per_m2": -2.14, "asymmetry": 0.0, "isotope": "33S", "quadrupole_coupling_size_MHz": 3.59, "highest_NQR_line_MHz": 1.8}}}, "structure": {"cell": {"a": 3.83, "c": 15.908}, "sites": [["Mg", "2d", "1/3", "2/3", 0.0931], ["Al", "2d", "1/3", "2/3", 0.673], ["Se", "2d", "1/3", "2/3", 0.3944], ["Se", "2d", "1/3", "2/3", 0.8165], ["S", "1a", 0, 0, 0]], "relaxed_in": "r²SCAN+rVV10", "starting_structure": "a calculated one, made by putting other elements into a structure from the Materials Project or the Crystallography Open Database and relaxing it with the learned potential PET-OMat"}, "ground_state": {"method": "r²SCAN+rVV10", "program": "dft", "energy_above_hull_meV_per_atom": 29, "magnetic_order": "none"}, "notes_on_the_results": {"notes": ["By Löwdin's projections, Al's p orbital along the axis of Vzz holds 0.58 electrons, and the two across it 0.53 each on average. These counts move charge from anions to cations, so they compare only between sites with like neighbours, and to about 0.03 electron. In our tests an imbalance of under 0.2 electron followed the gradient poorly."]}, "run_times": {"this_property": ["r²SCAN+rVV10 single point with electric field gradients (9 atoms, 225 k-points): 13 s on 4 vCPUs (AMD EPYC).", "r²SCAN+rVV10 single point (9 atoms, 225 k-points): 32 s on 4 vCPUs (AMD EPYC).", "Together these used 3.0 vCPU-minutes."]}}